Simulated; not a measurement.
{"formula": "InV(BF4)F2", "space_group": "P1", "property": "magnetic ground state among collinear orders", "method": {"name": "r²SCAN+U+rVV10 (U = 1 eV on V)", "program": "dft", "known_error": "On oxides and halides with a U in our tests, it told rightly whether a magnet has a net moment or is an antiferromagnet in 158 of 184, missed measured ordered moments by 0.3 μB on average, and gave an order to 10 of 11 that really have none. Its competing phases and elements may have used any of our builds. Put on one zero, their energies agreed within 0.13 meV per atom in nine of ten, but about one magnetic run in fifty ended in another state."}, "notes": ["The moments are spins alone, and a site's is that within a sphere whose radius is about 0.4 of its atom's shortest bond.", "In our tests on five chlorides and bromides, the gap in r²SCAN with a U was up to 1.5 eV too narrow. We have tested no fluoride, whose gap may be several eV too narrow."], "caution": "Some of these results are doubtful; see the notes after them.", "structure": {"cell": {"a": 4.737, "b": 5.446, "c": 5.947, "alpha": 87.36, "beta": 85.99, "gamma": 66.5}, "sites": [["In", "1a", 0, 0, 0], ["V", "1a", 0.2777, 0.299, 0.4148], ["B", "1a", 0.6987, 0.6729, 0.5196], ["F", "1a", 0.0254, 0.0971, 0.358], ["F", "1a", 0.4634, 0.5836, 0.5056], ["F", "1a", 0.4974, 0.2093, 0.1134], ["F", "1a", 0.58, 0.9405, 0.5802], ["F", "1a", 0.8707, 0.6397, 0.3092], ["F", "1a", 0.9098, 0.5139, 0.6762]], "relaxed_in": "r²SCAN+U+rVV10 (U = 1 eV on V)", "starting_structure": "a calculated one from the Alexandria database"}, "values": {"magnetic_order": "ferromagnetic", "kind_of_order_is_decided_in_this_method": false, "net_moment_μB_per_formula_unit": 3.0, "magnetisation_T": 0.25, "site_moments_μB": {"V": 2.18}, "list_of_orders": [{"order": "parallel spins", "energy_meV_per_magnetic_atom": 0}, {"order": "spins opposed in none of the V–V pairs at 4.74 Å, all at 5.45 Å and none at 5.95 Å", "energy_meV_per_magnetic_atom": 0.1}, {"order": "spins opposed in none of the V–V pairs at 4.74 Å, none at 5.45 Å and all at 5.95 Å", "energy_meV_per_magnetic_atom": 0.1}, {"order": "spins opposed in none of the V–V pairs at 4.74 Å, all at 5.45 Å and all at 5.95 Å", "energy_meV_per_magnetic_atom": 0.1}, {"order": "spins opposed in all of the V–V pairs at 4.74 Å, none at 5.45 Å and none at 5.95 Å", "energy_meV_per_magnetic_atom": 0.3}]}, "ground_state": {"method": "r²SCAN+U+rVV10", "program": "dft", "energy_above_hull_meV_per_atom": 146}, "notes_on_the_results": {"notes": ["By their coarse meshes of k-points, the list's energies can be several meV off.", "The lowest orders that were compared lie within 1 meV per magnetic atom of each other, so in this method the crystal would order only below about 10 K, if at all, unless other pairs of spins couple more strongly.", "The magnetic order is undecided, since the lowest states are too close to rank with confidence. One of them has opposed spins and no net moment, and the values are for another.", "This is the lowest state found from nine collinear starts. The list's distances and energies, per V, are from rougher runs with fewer k-points, on the structure relaxed from parallel spins. With the full k-points, and relaxed only where that promised a gain, the best other state lies 0.1 meV per V higher. In the rougher runs, an opposed order at +0.3 meV per V has a gap in r²SCAN+U+rVV10 that is 0.05 eV wider than parallel spins'. The list leaves out further states, from +0.3 up."]}}